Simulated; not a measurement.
{"formula": "AgInW2O8", "space_group": "P2/c", "property": "point defect", "of": {"defect": "Ni on In's site"}, "method": {"name": "HSE06 supercell at one k-point, with the atoms held where r²SCAN left them after a search in PBEsol, and corrected for its size", "program": "VASP 6.6.1, with our DFT code for the band gap and the permittivities, and pydefect 0.10.1 for the correction", "known_error": "Twelve levels of V to Ni in five semiconductors, none an oxide or halide, lay 0.2 eV too near the valence band on average and up to 0.75."}, "notes": ["Charges from +1 to −3 were calculated, in a supercell of 96 atoms whose images lie 11.6 Å apart. There, at one mean-value k-point, away from Γ, VASP relaxed 25 defect structures with PBEsol, and then, with r²SCAN, the best at each charge that the defect held. A relaxation stops, often at its first step in the second functional, once it is predicted to gain under 4 meV more in the first or 8 meV in the second, and that gain is counted. One that runs out of steps may have up to 50 meV left. The size correction (after Kumagai and Oba) uses a static permittivity of 11.0 to 17.4 by axis.", "Only the nearest neighbours are listed, so longer bonds may be left out.", "In such a compound of W, HSE06's gap may be too wide as well as too narrow, and the levels' depths err with it.", "The remaining notes are on the crystal's structure and ground state.", "r²SCAN puts Cu's and Ag's filled d levels too high, so such a compound's gap is typically 0.8 to 1.5 eV too narrow, and can close."], "caution": "Some of these results are doubtful; see the notes after them.", "values": {"host_band_gap_eV": 3.52, "stable_charges": [0, -1], "further_charges_may_be_stable": true, "transition_levels": [{"charges": "0/-1", "above_valence_band_eV": null, "below_conduction_band_eV": null}]}, "structure": {"cell": {"a": 10.271, "b": 5.84, "c": 5.039, "beta": 90.84}, "sites": [["Ag", "2e", 0, 0.186, 0.25], ["In", "2f", 0.5, 0.1858, 0.25], ["W", "4g", 0.2597, 0.3223, 0.7549], ["O", "4g", 0.1476, 0.1319, 0.6197], ["O", "4g", 0.1714, 0.4051, 0.0622], ["O", "4g", 0.369, 0.3961, 0.4514], ["O", "4g", 0.3847, 0.1234, 0.8963]], "relaxed_in": "r²SCAN", "starting_structure": "a calculated one from the Materials Project"}, "ground_state": {"method": "r²SCAN", "program": "our DFT code", "energy_above_hull_meV_per_atom": 0, "magnetic_order": "none"}, "notes_on_the_results": {"notes": ["VASP then ran HSE06 on five of the defect's structures and on the perfect cell, with the atoms held. Those are the states that were stable in r²SCAN or might become so, with any other spin that lay lowest in PBEsol but that neither of the two could hold, and the hybrid hasn't tested any other charge. The valence-band top is the perfect cell's highest level, moved by r²SCAN's step from its k-point to the true top, and the gap of 3.5 eV is HSE06's by our DFT code. These values leave out spin–orbit coupling, which narrows the ground state's gap by 0.08 eV.", "As the Fermi level rises through the gap, the defect's charge goes from 0 to −1. (0/−1) isn't settled: at a charge of 0, a further hole may well be held like the one before it, but this method can't show by how much. It isn't known whether the defect can turn positive.", "Counting from the valence-band top, the study from r²SCAN's energies, in the same gap, has (+1/−1) unsettled at 0.37 eV. Not all of that study's levels are settled.", "At a charge of −1, with two unpaired electrons and 88% of the atoms' spin on one Ni, it has 6 O at 2.05 to 2.17 Å, where In had 6 O at 2.09 to 2.29 Å.", "In HSE06 some of the charge is in a band at a charge of −3, so that state is left out.", "At a charge of +1 the run of a structure that isn't among the stable ones in r²SCAN didn't finish soundly, and is left out.", "Where Ni has a partly filled d or f shell, its levels are less sure, since its structures and spins come from semilocal functionals, and a hybrid too can misplace such a shell. At a charge of +1 a state with two unpaired electrons lay lowest in PBEsol, but had some of its charge in a band. So the one that was kept, with no unpaired electrons, may be an excited state, and that charge more stable than it seems.", "Another form of this crystal is 3 meV per atom lower, so this one may be unstable to a distortion that this supercell can't hold."]}, "run_times": {"this_property": ["Our DFT code, r²SCAN single point (24 atoms, 36 k-points): 15 s on 4 vCPUs (AMD EPYC).", "Our DFT code, HSE06 single point with band energies (24 atoms, 36 k-points, bands at 6 k-points): 3.8 min on 16 vCPUs (AMD EPYC).", "Our DFT code, r²SCAN single point with band energies (24 atoms, 64 k-points, bands at 4 k-points): 21 s on 4 vCPUs (AMD EPYC).", "Our DFT code, r²SCAN DFPT Γ-point phonons, permittivity and Born charges with their ground state (24 atoms, 48 k-points, further k-points of its own for the field's response): 87 s on 16 vCPUs (AMD EPYC).", "pydefect, finite-size charge corrections, 31 runs: 2 to 3 s each on 4 vCPUs, summing to 74 s.", "Its runs, timed or not, include those on the perfect crystal, and the semilocal search for the defect's structures."]}}